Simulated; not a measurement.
{"formula": "AgZnF5", "space_group": "P-1", "property": "lattice thermal conductivity", "of": {"temperature_K": 300}, "method": {"name": "the phonons' Boltzmann equation by relaxation times, with three-phonon and isotope scattering, and wave-like tunnelling between branches, on forces from r²SCAN", "program": "The DFT code and phono3py 4.13, with our own scripts for the force constants", "known_error": "In our tests near 300 K, some in PBEsol, crystals that were too anharmonic for this method or had imaginary modes came out at 0.3 to 4 times the measured value."}, "notes": ["The crystal is taken as perfectly ordered, and any mixing of its elements on one kind of site, as in a solid solution, would usually lower the conductivity, and greatly if their masses differ widely.", "An element's sites are numbered in the order in which the structure lists them.", "Wavevectors q are in the reciprocal axes of the conventional cell.", "The remaining notes are on the crystal's structure and ground state.", "In our tests on oxides and fluorides of Cu or Ag that is beyond divalent, the gap in r²SCAN was typically 45 to 65% narrower than HSE06's, which may itself be too wide."], "caution": "Some of these results are doubtful; see the notes after them.", "values": {"conductivity_W_per_m_K": null}, "structure": {"cell": {"a": 5.007, "b": 6.095, "c": 7.124, "alpha": 100.56, "beta": 88.02, "gamma": 100.27}, "sites": [["Ag", "1a", 0, 0, 0], ["Ag", "1g", 0, 0.5, 0.5], ["Zn", "2i", 0.4795, 0.325, 0.8215], ["F", "2i", 0.2177, 1.0266, 0.7694], ["F", "2i", 0.1797, 0.46, 0.7225], ["F", "2i", 0.2612, 0.8521, 0.0979], ["F", "2i", 0.3127, 0.3729, 0.0825], ["F", "2i", 0.3344, 0.6844, 0.4324]], "relaxed_in": "r²SCAN", "starting_structure": "a calculated one from the Alexandria database"}, "ground_state": {"method": "r²SCAN", "program": "dft", "energy_above_hull_meV_per_atom": 46, "magnetic_order": "none"}, "notes_on_the_results": {"notes": ["The conductivity isn't settled, since the fitted force constants give imaginary phonons, among them one of 20i cm⁻¹ at q = (−5/12, 1/6, 1/4) (in the Brillouin zone of P-1), with 90% of its kinetic energy on F (56% on F3 and 13% on F1), so the crystal may be unstable at 0 K in this method, though the error from the fit or the k-points can be as large in a soft mode.", "With the imaginary modes simply left out, phono3py gives 0.95 W/(m K) at 300 K, as a mean over directions, with principal values from 0.34 to 1.3. That is by relaxation times and tunnelling, and without four-phonon scattering. It may be far off, and counts as no value. In our test in DFT, five real crystals with modes of up to 110i cm⁻¹ came out at 0.3 to 1.9 times their measured conductivities.", "In its harmonic spectrum, by frozen waves, a mode at Γ or on the zone's boundary is too soft, beside the calculation's noise, to be sure of its frequency or that it's real."]}, "run_times": {"this_property": ["Drawing of randomly displaced supercells: 3 s on 4 vCPUs (Intel Xeon).", "r²SCAN single point, 140 runs: from 5 s (56 atoms, 2×2×2 k-mesh) to 47 s (70 atoms, 18 k-points) on 16 vCPUs, summing to 38 min.", "r²SCAN single point, 6 runs (42 atoms, 2×2×2 k-mesh): 28 to 35 s each on 4 vCPUs (Intel Xeon), summing to 3.2 min.", "r²SCAN DFPT permittivity and Born charges with their ground state (14 atoms, 120 k-points, further k-points of its own for the field's response): 1.9 min on 16 vCPUs (Intel Xeon).", "phono3py, harmonic phonons, after a fit of force constants to given forces (14 atoms, 567 q-points): 4.4 min on 16 vCPUs (AMD EPYC).", "phono3py, phonon Boltzmann transport by relaxation times with three-phonon scattering, after a fit of force constants to given forces (14 atoms, 567 q-points): 7.5 min on 16 vCPUs (AMD EPYC).", "Together these used 14 vCPU-hours."]}}